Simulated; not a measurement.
{"case": "As in place of Ge or Si at the interface of Si₀.₇₅Ge₀.₂₅ on Si(001)", "method": "The results below are calculated by density functional theory, and not measured. Each follows the name of its functional. The learned potential PET-MAD relaxed 225 starting structures. From its lowest and displacements of the best, r²SCAN in our DFT code (PAW, 500 eV, Gaussian smearing of 0.1 eV) relaxed 23 to 0.02 eV/Å on a shifted 3×3 k-mesh, and gave the listed sites' values on 7×7. The cell keeps the clean superlattice's size. HSE06, also in our DFT code, ran on the whole cell at r²SCAN's structures. Its value is its difference from r²SCAN on 3×3, added to r²SCAN's. Taking that on 2×2 instead moves the energies and shifts that are given by up to 0.01 eV. Band edges are the bulk crystal's in the same functional, placed in the cell by the potential at its atoms. For the lower density, only each region's lowest site, and any undistorted rival of a distorted one, were relaxed again by r²SCAN in a wider cell, with spin where they had it and values on 4×4. The meshes leave a change of under about 0.03 eV between the densities unresolved. A site has spin only where a moment is given. Nothing has spin–orbit coupling.", "check_against_measurements": "Eight partition energies, of B, P and As between Si or Ge and SiGe and of Be and Zn at junctions on GaAs and InP, were compared with values worked out from measured concentrations, after scaling to the measured alloy where that differed. r²SCAN had the preferred side right in all eight and missed them by 0.05 eV (root mean square), and HSE06 by 0.07 eV, against 0.12 eV for guessing no preference. Arsenic was tested only against Ge, and the values on Si are means over two ordered alloys, of which that with 25% Ge gave P no preference. No measurement tested the segregation energies to the interface itself, the shifts, the offsets, any interstitial, any other dopant or host, or any other sort of junction.", "numerical_checks": "In 13 cases at such junctions, r²SCAN single points in VASP came within 0.02 eV of our DFT code's for one segregation energy each and any shift, and a finer k-mesh moved those by up to 0.02 eV. A longer search found no lower site for that energy. In eight more, with Li, Na, Cu, Br, Tl, Pb, Sc and Cd, r²SCAN in VASP came within 0.03 eV.", "limits": "This is one ordered interface at 0 K, with one dopant atom in each cell. It has no steps, dislocations, vacancies, clusters or second phases, which can dominate a real sample, and nothing tests whether so much of the dopant would dissolve.", "interface": "Calculated figures here are r²SCAN's, unless another method is named. The cell is a coherent (001) superlattice of 27 Å of Si and 28 Å of Si₀.₇₅Ge₀.₂₅, in the diamond structure, at r²SCAN's lattice constant of Si (a = 5.444 Å). The Si₀.₇₅Ge₀.₂₅ is compressed by 0.9% in the plane. The Si₀.₇₅Ge₀.₂₅ is an ordered stand-in for the random alloy, in which every atom has one Ge and three Si neighbours. Its planes come in pairs, alternately of pure Si and half Ge, and it ends at both faces in one plane of pure Si. The atoms and the period were relaxed in r²SCAN from the ideal lattice's sites. No intermixed or stepped interface was tried, and there are no dislocations.", "definitions": "The segregation energy is that of the cell with As on the lowest site found at the interface, less that with it on the lowest found in one side's interior, both in place of Ge or Si. It is negative where the dopant prefers the interface, which reaches from about 3.6 Å under the boundary to 2.8 Å over it. The boundary is the height at which Si, below, meets Si₀.₇₅Ge₀.₂₅. The energies in sites count from that lowest site at the interface. Every cell is neutral and has one dopant, so in an interior too the dopants form a sheet. Its carriers can pass to the other side, 1 to 2 nm away, so that reference isn't a bulk crystal's at a set Fermi level. The shift is the rise that the dopant gives to the bands of Si₀.₇₅Ge₀.₂₅ against those of Si, from the electrostatic potential at each side's deep atoms, followed along its slope to the boundary. Only one of the cell's two interfaces is doped. An offset is the edge of Si₀.₇₅Ge₀.₂₅ less that of Si. As was also tried as an interstitial, with DFT only where the potential put that near the lowest. Sites that replace different atoms are compared at the chemical potentials that the crystals Si and Si₃Ge set.", "warnings": ["The alloy is one ordered arrangement. In r²SCAN two such alloys on Si departed from a steady trend with Ge by about 0.1 eV in the conduction offset and 0.06 eV in donors' energies, so smaller values needn't have a random alloy's sign."], "dopant_density_in_1e14_per_cm2": 1.69, "segregation_energy_eV": {"from the interior of Si": {"r2SCAN": -0.01, "HSE06": -0.01}, "from the interior of Si₀.₇₅Ge₀.₂₅": {"r2SCAN": 0.01, "HSE06": 0.02}}, "band_offset_shift_eV": {"r2SCAN": null, "HSE06": null}, "lowest_site_at_the_interface": {"relaxed_in": "r2SCAN", "place": "the third atomic layer of Si", "sort": "in place of Si", "height_over_the_boundary_A": -3.4, "neighbours": "4 Si at 2.44 Å", "replaces_atom": 69}, "partition_energy_eV": {"inside Si₀.₇₅Ge₀.₂₅ less inside Si": {"r2SCAN": -0.02, "HSE06": -0.03}}, "band_offsets_eV": {"r2SCAN": {"clean": {"valence": 0.17, "conduction": -0.06}}, "HSE06": {"clean": {"valence": 0.2, "conduction": -0.05}}}, "at_a_lower_density_in_r2SCAN": {"dopant_density_in_1e14_per_cm2": 0.84, "segregation_energy_eV": {"from the interior of Si": -0.02, "from the interior of Si₀.₇₅Ge₀.₂₅": 0.03}, "band_offset_shift_eV": null, "neighbours_at_the_interface": "4 Si at 2.43 Å"}, "sites": [{"relaxed_in": "r2SCAN", "place": "the interior of Si", "sort": "in place of Si", "height_over_the_boundary_A": -14.3, "neighbours": "4 Si at 2.44 Å", "replaces_atom": 37, "counts_as_the_interface": false, "energy_eV": {"r2SCAN": 0.01, "HSE06": 0.01}}, {"relaxed_in": "r2SCAN", "place": "the sixth atomic layer of Si", "sort": "in place of Si", "height_over_the_boundary_A": -7.5, "neighbours": "4 Si at 2.44 Å", "replaces_atom": 57, "counts_as_the_interface": false, "energy_eV": {"r2SCAN": 0.01}}, {"relaxed_in": "r2SCAN", "place": "the third atomic layer of Si", "sort": "in place of Si", "height_over_the_boundary_A": -3.4, "neighbours": "4 Si at 2.44 Å", "replaces_atom": 69, "counts_as_the_interface": true, "energy_eV": {"r2SCAN": 0.0, "HSE06": 0.0}, "band_offset_shift_eV": {"r2SCAN": null, "HSE06": null}}, {"relaxed_in": "r2SCAN", "place": "the second atomic layer of Si", "sort": "in place of Si", "height_over_the_boundary_A": -2.0, "neighbours": "4 Si at 2.43 to 2.44 Å", "replaces_atom": 73, "counts_as_the_interface": true, "energy_eV": {"r2SCAN": 0.0, "HSE06": 0.0}, "band_offset_shift_eV": {"r2SCAN": null, "HSE06": null}}, {"relaxed_in": "r2SCAN", "place": "the first atomic layer of Si", "sort": "in place of Si", "height_over_the_boundary_A": -0.7, "neighbours": "4 Si at 2.43 to 2.44 Å", "replaces_atom": 77, "counts_as_the_interface": true, "energy_eV": {"r2SCAN": 0.04}, "band_offset_shift_eV": {"r2SCAN": null}}, {"relaxed_in": "r2SCAN", "place": "the second atomic layer of Si₀.₇₅Ge₀.₂₅", "sort": "in place of Ge", "height_over_the_boundary_A": 2.1, "neighbours": "3 Si at 2.43 Å and 1 Ge at 2.50 Å", "replaces_atom": 85, "counts_as_the_interface": true, "energy_eV": {"r2SCAN": 0.01}, "band_offset_shift_eV": {"r2SCAN": null}}, {"relaxed_in": "r2SCAN", "place": "the interior of Si₀.₇₅Ge₀.₂₅", "sort": "in place of Si", "height_over_the_boundary_A": 13.1, "neighbours": "3 Si at 2.43 Å and 1 Ge at 2.49 Å", "replaces_atom": 119, "counts_as_the_interface": false, "energy_eV": {"r2SCAN": 0.05}}, {"relaxed_in": "r2SCAN", "place": "the interior of Si₀.₇₅Ge₀.₂₅", "sort": "in place of Ge", "height_over_the_boundary_A": 13.1, "neighbours": "3 Si at 2.43 Å and 1 Ge at 2.50 Å", "replaces_atom": 117, "counts_as_the_interface": false, "energy_eV": {"r2SCAN": -0.01, "HSE06": -0.02}}], "change_in_an_electrons_potential_energy": {"about": "In r²SCAN, with the dopant on that lowest site: the median over the other atoms in slices of 4 Å, against the deep atoms of Si.", "height_over_the_boundary_A": [-26, -22, -18, -14, -10, -6, -2, 2, 6, 10, 15, 18, 21, 26], "eV": [0.09, 0.08, 0.06, 0.03, -0.04, -0.2, -0.2, -0.07, 0.01, 0.06, 0.08, 0.09, 0.09, 0.09]}, "why_null": ["For r²SCAN's shift, HSE06's shift, the lower density's shift and a shift in sites: the doped cell has a partly filled band or bent bands, so that the shift depends on where it's read."], "structures": {"about": "Cartesian positions in Å, both relaxed in r²SCAN. The doped one has the lowest site at the interface, and began from PET-MAD's relaxed structure. Atoms count from 1.", "cell": [[7.6995, 0.0, 0.0], [0.0, 7.6995, 0.0], [0.0, 0.0, 54.8742]], "boundary_z": 27.24, "clean": ["Si 3.846 1.933 0.700", "Si -0.004 5.783 0.701", "Si 3.846 5.768 0.700", "Si -0.004 1.918 0.701", "Si 0.004 0.001 2.069", "Si 3.854 3.850 2.068", "Si 3.840 0.001 2.056", "Si -0.010 3.850 2.056", "Si 1.925 0.001 3.429", "Si 5.775 3.850 3.429", "Si 5.769 0.001 3.417", "Si 1.920 3.850 3.417", "Si 1.923 1.928 4.784", "Si 5.772 5.778 4.784", "Si 1.923 5.772 4.784", "Si 5.773 1.923 4.784", "Si 3.848 1.926 6.145", "Si -0.002 5.776 6.145", "Si 3.848 5.774 6.145", "Si -0.002 1.924 6.145", "Si -0.001 0.000 7.507", "Si 3.849 3.850 7.507", "Si 3.847 0.000 7.505", "Si -0.003 3.850 7.505", "Si 1.924 0.000 8.868", "Si 5.773 3.850 8.868", "Si 5.773 0.000 8.866", "Si 1.923 3.850 8.866", "Si 1.923 1.925 10.228", "Si 5.774 5.775 10.228", "Si 1.924 5.774 10.228", "Si 5.773 1.925 10.228", "Si 3.849 1.925 11.589", "Si -0.001 5.775 11.589", "Si 3.849 5.774 11.589", "Si -0.001 1.925 11.589", "Si -0.001 0.000 12.950", "Si 3.849 3.850 12.950", "Si 3.849 0.000 12.950", "Si -0.001 3.850 12.950", "Si 1.924 0.000 14.311", "Si 5.774 3.850 14.311", "Si 5.774 0.000 14.311", "Si 1.924 3.850 14.311", "Si 1.925 1.925 15.672", "Si 5.774 5.775 15.672", "Si 1.924 5.775 15.672", "Si 5.774 1.925 15.671", "Si 3.850 1.925 17.033", "Si 0.000 5.774 17.033", "Si 3.849 5.775 17.033", "Si 0.000 1.926 17.032", "Si 0.000 0.000 18.393", "Si 3.849 3.850 18.392", "Si 3.850 0.000 18.395", "Si 0.001 3.850 18.394", "Si 1.924 0.001 19.754", "Si 5.774 3.850 19.753", "Si 5.776 0.000 19.755", "Si 1.926 3.850 19.755", "Si 1.926 1.924 21.116", "Si 5.776 5.774 21.115", "Si 1.926 5.776 21.115", "Si 5.775 1.927 21.115", "Si 3.851 1.923 22.476", "Si 0.001 5.772 22.476", "Si 3.851 5.778 22.476", "Si 0.001 1.928 22.476", "Si -0.001 0.001 23.831", "Si 3.849 3.851 23.831", "Si 3.854 0.001 23.844", "Si 0.005 3.851 23.844", "Si 1.919 0.001 25.192", "Si 5.769 3.850 25.192", "Si 5.784 0.001 25.205", "Si 1.934 3.850 25.205", "Si 1.928 1.918 26.560", "Si 5.777 5.768 26.560", "Si 1.928 5.782 26.560", "Si 5.777 1.933 26.560", "Si 3.853 1.898 27.918", "Si 0.003 5.748 27.918", "Si 3.853 5.802 27.918", "Si 0.003 1.952 27.918", "Ge -0.027 0.001 29.292", "Ge 3.822 3.850 29.292", "Si 3.879 0.001 29.307", "Si 0.029 3.850 29.307", "Ge 1.944 0.000 30.704", "Ge 5.794 3.849 30.704", "Si 5.760 0.000 30.717", "Si 1.910 3.850 30.717", "Si 1.927 1.941 32.093", "Si 5.776 5.791 32.093", "Si 1.927 5.758 32.093", "Si 5.776 1.908 32.093", "Si 3.851 1.904 33.449", "Si 0.002 5.754 33.448", "Si 3.851 5.795 33.448", "Si 0.002 1.945 33.448", "Ge -0.022 0.000 34.829", "Ge 3.828 3.850 34.829", "Si 3.871 0.000 34.832", "Si 0.022 3.849 34.832", "Ge 1.947 -0.001 36.241", "Ge 5.796 3.849 36.241", "Si 5.756 -0.001 36.242", "Si 1.907 3.849 36.242", "Si 1.925 1.943 37.624", "Si 5.775 5.793 37.624", "Si 1.925 5.755 37.624", "Si 5.775 1.905 37.624", "Si 3.850 1.905 38.979", "Si 0.000 5.754 38.980", "Si 3.850 5.794 38.980", "Si 0.000 1.944 38.980", "Ge -0.022 0.000 40.361", "Ge 3.828 3.849 40.361", "Si 3.869 0.000 40.362", "Si 0.018 3.849 40.363", "Ge 1.946 0.000 41.774", "Ge 5.795 3.850 41.773", "Si 5.754 -0.001 41.772", "Si 1.904 3.850 41.772", "Si 1.923 1.944 43.155", "Si 5.773 5.794 43.155", "Si 1.923 5.755 43.155", "Si 5.773 1.905 43.155", "Si 3.848 1.905 44.511", "Si -0.002 5.756 44.510", "Si 3.848 5.793 44.510", "Si -0.002 1.943 44.511", "Ge -0.023 -0.001 45.893", "Ge 3.827 3.850 45.893", "Si 3.866 -0.001 45.892", "Si 0.017 3.850 45.892", "Ge 1.945 0.000 47.306", "Ge 5.795 3.850 47.306", "Si 5.752 0.000 47.302", "Si 1.901 3.849 47.302", "Si 1.922 1.945 48.687", "Si 5.772 5.795 48.686", "Si 1.922 5.754 48.686", "Si 5.772 1.904 48.686", "Si 3.847 1.909 50.042", "Si -0.003 5.758 50.042", "Si 3.847 5.791 50.042", "Si -0.003 1.941 50.041", "Ge -0.020 0.000 51.430", "Ge 3.830 3.850 51.430", "Si 3.864 0.000 51.417", "Si 0.014 3.850 51.418", "Ge 1.952 0.001 52.843", "Ge 5.801 3.850 52.842", "Si 5.745 0.000 52.828", "Si 1.895 3.850 52.828", "Si 1.921 1.952 54.216", "Si 5.771 5.802 54.217", "Si 1.921 5.748 54.217", "Si 5.771 1.899 54.217"], "doped": ["Si 3.860 1.922 0.689", "Si 0.010 5.772 0.689", "Si 3.860 5.757 0.689", "Si 0.010 1.907 0.689", "Si 0.019 -0.010 2.056", "Si 3.868 3.839 2.056", "Si 3.854 -0.010 2.043", "Si 0.004 3.839 2.043", "Si 1.940 -0.011 3.416", "Si 5.789 3.839 3.416", "Si 5.783 -0.011 3.403", "Si 1.934 3.839 3.403", "Si 1.937 1.917 4.769", "Si 5.787 5.767 4.769", "Si 1.937 5.761 4.769", "Si 5.787 1.911 4.769", "Si 3.862 1.915 6.129", "Si 0.013 5.765 6.129", "Si 3.862 5.763 6.129", "Si 0.012 1.913 6.129", "Si 0.014 -0.011 7.490", "Si 3.864 3.839 7.490", "Si 3.862 -0.011 7.488", "Si 0.012 3.839 7.488", "Si 1.939 -0.011 8.850", "Si 5.788 3.839 8.850", "Si 5.787 -0.011 8.848", "Si 1.938 3.839 8.848", "Si 1.939 1.915 10.209", "Si 5.788 5.764 10.209", "Si 1.939 5.763 10.209", "Si 5.789 1.914 10.209", "Si 3.864 1.915 11.569", "Si 0.014 5.764 11.569", "Si 3.864 5.764 11.569", "Si 0.014 1.914 11.569", "Si 0.015 -0.011 12.928", "Si 3.864 3.839 12.929", "Si 3.864 -0.010 12.929", "Si 0.014 3.839 12.929", "Si 1.940 -0.011 14.289", "Si 5.789 3.839 14.289", "Si 5.790 -0.011 14.288", "Si 1.939 3.839 14.289", "Si 1.940 1.914 15.649", "Si 5.790 5.764 15.649", "Si 1.940 5.764 15.650", "Si 5.790 1.914 15.650", "Si 3.864 1.913 17.007", "Si 0.015 5.764 17.010", "Si 3.866 5.762 17.008", "Si 0.016 1.915 17.010", "Si 0.015 -0.010 18.368", "Si 3.866 3.837 18.367", "Si 3.865 -0.012 18.367", "Si 0.016 3.840 18.371", "Si 1.940 -0.010 19.728", "Si 5.793 3.838 19.732", "Si 5.790 -0.010 19.729", "Si 1.939 3.840 19.734", "Si 1.954 1.911 21.091", "Si 5.777 5.766 21.090", "Si 1.955 5.769 21.091", "Si 5.777 1.912 21.091", "Si 3.866 1.918 22.463", "Si 0.016 5.699 22.414", "Si 3.867 5.762 22.462", "Si 0.016 1.978 22.416", "As 0.011 -0.011 23.823", "Si 3.862 3.840 23.823", "Si 3.867 -0.010 23.814", "Si 0.019 3.840 23.859", "Si 1.994 -0.009 25.238", "Si 5.777 3.841 25.191", "Si 5.732 -0.009 25.254", "Si 1.953 3.840 25.206", "Si 1.938 1.922 26.571", "Si 5.794 5.745 26.571", "Si 1.937 5.760 26.570", "Si 5.795 1.937 26.571", "Si 3.867 1.885 27.922", "Si 0.016 5.736 27.929", "Si 3.865 5.797 27.922", "Si 0.017 1.944 27.929", "Ge -0.015 -0.009 29.301", "Ge 3.833 3.841 29.302", "Si 3.891 -0.009 29.313", "Si 0.041 3.840 29.319", "Ge 1.958 -0.009 30.712", "Ge 5.806 3.841 30.715", "Si 5.771 -0.009 30.724", "Si 1.921 3.840 30.728", "Si 1.938 1.932 32.100", "Si 5.789 5.783 32.100", "Si 1.938 5.749 32.100", "Si 5.788 1.899 32.099", "Si 3.863 1.895 33.454", "Si 0.014 5.746 33.455", "Si 3.863 5.787 33.454", "Si 0.013 1.936 33.455", "Ge -0.010 -0.009 34.836", "Ge 3.840 3.841 34.834", "Si 3.883 -0.009 34.837", "Si 0.033 3.841 34.836", "Ge 1.959 -0.009 36.246", "Ge 5.808 3.841 36.245", "Si 5.767 -0.009 36.247", "Si 1.918 3.841 36.246", "Si 1.937 1.935 37.627", "Si 5.786 5.785 37.627", "Si 1.937 5.746 37.627", "Si 5.786 1.897 37.627", "Si 3.862 1.897 38.981", "Si 0.012 5.746 38.981", "Si 3.862 5.785 38.981", "Si 0.012 1.935 38.981", "Ge -0.010 -0.009 40.362", "Ge 3.840 3.841 40.362", "Si 3.881 -0.009 40.363", "Si 0.031 3.841 40.363", "Ge 1.958 -0.009 41.773", "Ge 5.808 3.841 41.773", "Si 5.766 -0.009 41.772", "Si 1.916 3.841 41.772", "Si 1.936 1.935 43.153", "Si 5.786 5.785 43.153", "Si 1.936 5.746 43.153", "Si 5.786 1.896 43.153", "Si 3.861 1.897 44.508", "Si 0.011 5.747 44.508", "Si 3.861 5.784 44.508", "Si 0.011 1.934 44.508", "Ge -0.010 -0.009 45.890", "Ge 3.840 3.840 45.889", "Si 3.880 -0.009 45.888", "Si 0.030 3.840 45.888", "Ge 1.959 -0.010 47.301", "Ge 5.808 3.840 47.301", "Si 5.765 -0.010 47.297", "Si 1.915 3.840 47.297", "Si 1.936 1.936 48.680", "Si 5.785 5.786 48.680", "Si 1.936 5.744 48.680", "Si 5.785 1.894 48.680", "Si 3.861 1.899 50.034", "Si 0.011 5.749 50.034", "Si 3.860 5.781 50.034", "Si 0.011 1.931 50.034", "Ge -0.007 -0.010 51.422", "Ge 3.843 3.840 51.422", "Si 3.877 -0.010 51.409", "Si 0.027 3.840 51.409", "Ge 1.965 -0.010 52.833", "Ge 5.815 3.839 52.833", "Si 5.759 -0.010 52.818", "Si 1.909 3.840 52.818", "Si 1.935 1.941 54.206", "Si 5.784 5.791 54.206", "Si 1.935 5.738 54.206", "Si 5.784 1.888 54.206"]}, "run_times": ["r²SCAN relaxation in our DFT code, 28 runs (160 to 320 atoms): 84 to 310 s each on 16 vCPUs (AMD EPYC).", "search of the dopant's sites with the learned potential PET-MAD (160 atoms): 305 s on 16 vCPUs (Intel Xeon).", "r²SCAN single point in our DFT code, 29 runs (2 to 160 atoms): 4 to 406 s each on 16 vCPUs (AMD EPYC).", "run in our DFT code that needed a larger machine (160 atoms): 154 s on 16 vCPUs (AMD EPYC).", "HSE06 single point in our DFT code (160 atoms): 221 s on 60 vCPUs (Intel Xeon).", "HSE06 single point in our DFT code, 4 runs (160 atoms): 139 to 157 s each on 32 vCPUs (AMD EPYC).", "HSE06 single point in our DFT code, 7 runs (2 to 160 atoms): 7 to 148 s each on 16 vCPUs (AMD EPYC).", "r²SCAN single point in our DFT code (320 atoms): 322 s on 60 vCPUs (Intel Xeon).", "r²SCAN single point in our DFT code, 3 runs (320 atoms): 276 to 293 s each on 32 vCPUs (AMD EPYC).", "r²SCAN band edges of a bulk crystal in our DFT code, 4 runs (2 to 8 atoms): 4 to 18 s each on 16 vCPUs (AMD EPYC).", "HSE06 band edges of a bulk crystal in our DFT code, 2 runs (2 to 8 atoms): 6 to 17 s each on 16 vCPUs (AMD EPYC)."]}